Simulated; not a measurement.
{"step": "AlCl4* → AlCl3* + Cl*", "face": "NiAl(100)", "about": "Part of a network of reactions for the thermal atomic layer deposition of NiAl on itself. The slab was cut from the crystal at rev-vdW-DF2's lattice (a = 2.881 Å), and is 8.6 Å thick, with its lowest 57% of atoms held and Al outermost. In rev-vdW-DF2 its surface energy is 26% above that of the lowest face that was tried, (110), at chemical potentials midway between those of the film's equilibria with its two neighbouring solids. In rev-vdW-DF2's tests of this slab with Cl, CO and an adatom, a finer k-mesh than the energies' moved an energy of adsorption by up to 0.02 eV (1.4%), a wider cell (where the site was the same) by 0.007 eV (0.4%), and more held layers by 0.03 eV (1.9%), where the percentages are of those energies' mean size.", "method": "Plane-wave PAW DFT in our DFT code. rev-vdW-DF2 made the structures and vibrations, from starts that learned potentials proposed, and r²SCAN+rVV10, optB88-vdW and RPBE are single points on those structures. optB88-vdW is close kin to rev-vdW-DF2, so their agreement shows little, and RPBE has no dispersion, so it binds large fragments too weakly. A star marks what is adsorbed. Each fragment is alone in its cell on a clean face, where a film that grows is crowded and rough. Energies are electronic, with no zero-point energy unless they say so. The slab is Al48Ni36, with its lowest 48 atoms held, in a cell of 1.00 nm² by 25 Å, with a dipole correction. Its k-mesh is 2×2 shifted for structures and 3×3 shifted for energies, which are extrapolated from a Gaussian smearing of 0.2 eV. Each energy had a search for lower electronic states. rev-vdW-DF2's also tested for a magnet, and the other methods have spin only where it found one. Wavenumbers are with the slab held still, so by the reduced mass the stretch of a bond to one of its atoms is too low, by up to about half where that atom is much the lighter. Reactants and products are each at their lowest found, and apart, from runs that aren't among those timed here. For a metal complex that any cycle doses, a whole silane, H2, O2, O3 and N2O, that is only among the forms in which it lands from the gas. Atoms count as bonded within 1.22 times the sum of their covalent radii plus 0.1 Å, and hollows of different stacking aren't told apart.", "search": "The learned potential PET-MAD began 18 scans and 40 guesses with the bonds half made, and refined the lowest, which it also tried at 24 other places. Another learned potential climbed from 32 copies of the lowest tops. DFT tried 3 of the lowest paths, and a lower one may exist. Moves between sites and conformers are taken to be faster than the step. One calculator jumped between all these structures, which is the likely cause of any warning on its trajectory's energy.", "known_errors": ["Against 15 barriers of small molecules on Ru, Rh, Ir and NiAl, derived from measurements (three are those of functionals that match molecular beams, one of them RPBE), the mean absolute error was 0.41 eV (46% of the mean size) in rev-vdW-DF2, 0.50 (55%) in r²SCAN+rVV10, 0.35 (39%) in optB88-vdW and 0.16 (18%) in RPBE. On average rev-vdW-DF2 put the 7 from the gas 0.56 eV (77%) too low, the 5 splittings on the surface 0.29 eV (31%) too low and the 3 recombinations 0.28 eV (22%) too high. In rev-vdW-DF2, 29 differences between them of over 0.2 eV (0.87 on average) were 58% off, and 86% had the right sign. So rev-vdW-DF2 missed our pass mark (0.2 eV and 25%, with differences under 50% off and 85% right in sign). RPBE met it. Trends between faces are barely tested. No measured case had a halogen, a precursor or a large ligand, or was on Mo or a silicide.", "In all 26 whole reactions that were checked against tabulated enthalpies (of metal halides, carbonyls and RuO₄), all four methods put the way from the gaseous precursor to the film too far uphill, by a mean 1.6 to 1.9 eV a molecule (47% to 57% of the mean size). Their spread doesn't show this error, and how it's shared among the steps is unknown.", "A random 162 steps were searched again on PET-MAD alone, about three times as hard and from another seed. In rev-vdW-DF2 its top was over 0.1 eV lower (about 14% of a typical barrier) in 24, and that much higher in 11. Only 10 of the lower ones were converged saddles that lead to the products, and those were at most 0.5 eV lower.", "As a test of the program alone, VASP made r²SCAN+rVV10 single points on the same structures for 1099 steps of smaller fragments without spin. Its barriers differed from our DFT code's by a mean 0.004 eV (0.6% of their mean size), and by at most 0.03."], "outcome": "On the lowest proposed path DFT found no saddle, and its start relaxed straight to the products. The top is no stationary point: DFT relaxed it with its reacting coordinates held where PET-MAD's path was highest, and with springs on any other bond within the adsorbate that was about to part.", "reaction_energy_eV": {"rev-vdW-DF2": -0.4, "r²SCAN+rVV10": -0.44, "optB88-vdW": -0.42, "RPBE": -0.53, "range": "0.13 eV, 29% of their mean size (0.04 eV without RPBE)", "signs": "agree"}, "in_rev-vdW-DF2": {"apart": {"AlCl4*": "Al to 1 Al; Cl to 1 Al (×3)", "AlCl3*": "Al to 1 Al; Cl to 1 Al (×2)", "Cl*": "Cl to 2 Al"}, "along_the_path": {"top": {"eV_against_the_top_on_the_structures_mesh": 0.0, "parting_Al1–Cl5_Å": 2.75, "bonded": "Al to 1 Al; Cl to 1 Al (×3)"}, "after": {"eV_against_the_top_on_the_structures_mesh": -0.04, "parting_Al1–Cl5_Å": 3.43, "bonded": "Al to 1 Al; Cl to 1 Al (×3)"}}, "at_the_top": {"bonds_to_the_slab_Å": {"Al1–Al(s)": [2.52], "Cl2–Al(s)": [2.25], "Cl4–Al(s)": [2.33], "Cl5–Al(s)": [2.25]}, "own_bonds_Å": {"Al1–Cl2": 2.71, "Al1–Cl3": 2.11, "Al1–Cl4": 2.38, "Al1–Cl5": 2.75}, "bader_charge_e": -2.18, "bader_charges_e": {"Al1": 1.18, "Cl2": -0.85, "Cl3": -0.79, "Cl4": -0.87, "Cl5": -0.85}, "work_function_eV": {"clean": 4.22, "with_it": 5.15}, "largest_move_of_a_slab_atom_Å": 0.11, "wavenumbers_cm-1": "74i 48 59 63 66 96 116 119 123 183 197 262 269 293 538", "structure_Å": "Al1 0.00 0.00 2.45; Cl2 -1.36 -2.33 2.30; Cl3 0.48 -0.30 4.49; Cl4 -1.97 1.33 2.37; Cl5 1.66 2.19 2.29; Al(s) 0.40 -0.24 -0.02; Al(s) -1.26 -2.56 0.06; Al(s) -2.01 1.36 0.04; Al(s) 1.91 2.19 0.06"}}, "notes": ["Another path has a saddle in rev-vdW-DF2, at +0.29 eV from this top.", "In rev-vdW-DF2, r²SCAN+rVV10, optB88-vdW, RPBE the top lies below the reactants or the products, so the barrier is at least the rise to the higher of those."], "run_times": ["a search for a fragment's poses with the learned potential PET-MAD (89 atoms): 411 s on 16 vCPUs (AMD EPYC).", "a search for a step's saddles with the learned potential PET-MAD (89 atoms): 645 s on 16 vCPUs (AMD EPYC).", "rev-vdW-DF2 search for a saddle and its ends in our DFT code, with the learned potential PET-MAD choosing the steps, 2 runs (89 atoms): 195 to 904 s each on 16 vCPUs (AMD EPYC, Intel Xeon).", "rev-vdW-DF2 relaxation of a slab in our DFT code (84 atoms): 53 s on 16 vCPUs (Intel Xeon).", "rev-vdW-DF2 single point on a slab in our DFT code, with a search for lower electronic states, 3 runs (84 to 89 atoms): 25 to 516 s each on 16 vCPUs (AMD EPYC, Intel Xeon).", "r²SCAN+rVV10 single point on a slab in our DFT code, with a search for lower electronic states, 2 runs (84 to 89 atoms): 146 to 214 s each on 16 vCPUs (AMD EPYC, Intel Xeon).", "optB88-vdW single point on a slab in our DFT code, with a search for lower electronic states, 2 runs (84 to 89 atoms): 37 to 70 s each on 16 vCPUs (AMD EPYC, Intel Xeon).", "RPBE single point on a slab in our DFT code, with a search for lower electronic states, 2 runs (84 to 89 atoms): 56 to 58 s each on 16 vCPUs (Intel Xeon).", "searches for saddles and their ends with a learned potential, and not DFT (89 atoms): 12 s on one shared H100.", "rev-vdW-DF2 force constants of an adsorbate by finite differences in our DFT code (89 atoms): 503 s on 16 vCPUs (Intel Xeon)."]}